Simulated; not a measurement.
{"series": "on α-cristobalite SiO₂(101) with 4.9 single silanols per nm²: H₂O replaces one Cl of grafted TaCl₅ after another", "what_changes": "the number of ligands already replaced", "about": "These values are gathered from the members' own records, and the series may have further members that aren't given here. A pair of members is compared in the methods that have both. The methods disagree on it if two put it in opposite orders, each by more than any stated margin, and it's otherwise too close to tell if one is within that margin. Signs are counted likewise. A percentage is null where the mean size is within the margin. Agreement between methods doesn't show that they're right.", "quantities": [{"quantity": "the largest rise on the whole way from the reactants to the products, any desorption included, in eV", "methods_and_checks": ["Plane-wave PAW DFT on slabs in VASP 6.6.1, with no zero-point terms. A learned potential proposed the structures, r²SCAN+rVV10 converged them, and any other method is a single point on those. This sort of step missed our check against measurements. Against 4 measured apparent activation energies, of silanes with silica's OH and of water with Al–CH₃, with zero-point terms added, r²SCAN+rVV10 was off by 0.27 eV on average (31% of their mean size), and too low in 2. On the same structures the error was 0.26 eV (30%) in HSE06-D3(BJ), 0.28 eV (33%) in rev-vdW-DF2, 0.48 eV (56%) in RPBE. Of 5 differences over 0.3 eV between those cases, r²SCAN+rVV10 had the right sign in 3, and was off by 0.45 eV (55%) on average. One reference was measured in supercritical CO₂, and one is our slope through two measured rates. No barrier of a metal precursor, or on a nitride, was checked. As a rough test of energies, one molecule's ligand exchanges in r²SCAN+rVV10 released this share of a whole cycle's measured heat, which includes the film's condensation: 72% for Al₂O₃. These checks, and any counts of repeated searches, are from calculations in our DFT code, another code. On our DFT code's structures for 81 cases, VASP's barriers and energies differed from that code's by a mean 0.016 eV in r²SCAN+rVV10 (1.4% of their mean size), by 0.009 eV or less in HSE06-D3(BJ) and RPBE (under 1%), and by 0.031 eV in rev-vdW-DF2 (3%). In the 38 quickest of 64 cases that were repeated whole, r²SCAN+rVV10's values differed by a median 0.013 eV (1%). But three of those searches ended with another path or site, and had values up to fourfold, or 1.5 eV, apart. RPBE has no dispersion term, so can put a state that dispersion binds, as it does a large adsorbed molecule, far too high. The methods' agreement is therefore also counted without it. A value “on a cluster” is a hybrid's on the slab, corrected to the named method on a cluster that is cut from it, and so isn't independent of that hybrid's."], "members": [{"member": "1", "note": "No saddle was found.", "r²SCAN+rVV10": 1.21, "HSE06-D3(BJ)": 1.1, "rev-vdW-DF2": 1.08, "RPBE": 0.64, "ωB97M-V on a cluster": 1.1}, {"member": "2", "note": "Its own record lists a doubt.", "r²SCAN+rVV10": 1.48, "HSE06-D3(BJ)": 1.37, "rev-vdW-DF2": 1.37, "RPBE": 0.64, "ωB97M-V on a cluster": 1.38}], "agreement": {"margin": 0.03, "all methods but RPBE and ωB97M-V on a cluster": {"on_each_member's_sign": {"agree": 2, "disagree": 0}, "on_each_pair's_order": {"agree": 1, "disagree": 0}}, "all methods": {"on_each_member's_sign": {"agree": 2, "disagree": 0}, "on_each_pair's_order": {"agree": 0, "disagree": 0, "too_close_to_tell": 1}}, "HSE06-D3(BJ) against r²SCAN+rVV10": {"on_each_member's_sign": {"agree": 2, "disagree": 0}, "on_each_pair's_order": {"agree": 1, "disagree": 0}, "mean_difference": -0.11, "mean_absolute_difference_as_percent_of_the_mean_size": 8.2, "mean_absolute_difference_in_changes_between_members_as_percent_of_their_mean_size": 0.0}, "rev-vdW-DF2 against r²SCAN+rVV10": {"on_each_member's_sign": {"agree": 2, "disagree": 0}, "on_each_pair's_order": {"agree": 1, "disagree": 0}, "mean_difference": -0.12, "mean_absolute_difference_as_percent_of_the_mean_size": 8.9, "mean_absolute_difference_in_changes_between_members_as_percent_of_their_mean_size": 7.4}, "RPBE against r²SCAN+rVV10": {"on_each_member's_sign": {"agree": 2, "disagree": 0}, "on_each_pair's_order": {"agree": 0, "disagree": 0, "too_close_to_tell": 1}, "mean_difference": -0.705, "mean_absolute_difference_as_percent_of_the_mean_size": 52.4, "mean_absolute_difference_in_changes_between_members_as_percent_of_their_mean_size": 100.0}, "ωB97M-V on a cluster against r²SCAN+rVV10": {"on_each_member's_sign": {"agree": 2, "disagree": 0}, "on_each_pair's_order": {"agree": 1, "disagree": 0}, "mean_difference": -0.105, "mean_absolute_difference_as_percent_of_the_mean_size": 7.8, "mean_absolute_difference_in_changes_between_members_as_percent_of_their_mean_size": 3.7}}}, {"quantity": "the adsorption energy, in eV", "methods_and_checks": ["Plane-wave PAW DFT on slabs in VASP 6.6.1, with no zero-point terms. A learned potential proposed the structures, r²SCAN+rVV10 converged them, and any other method is a single point on those. This sort of step missed our check against measurements. Against 4 measured apparent activation energies, of silanes with silica's OH and of water with Al–CH₃, with zero-point terms added, r²SCAN+rVV10 was off by 0.27 eV on average (31% of their mean size), and too low in 2. On the same structures the error was 0.26 eV (30%) in HSE06-D3(BJ), 0.28 eV (33%) in rev-vdW-DF2, 0.48 eV (56%) in RPBE. Of 5 differences over 0.3 eV between those cases, r²SCAN+rVV10 had the right sign in 3, and was off by 0.45 eV (55%) on average. One reference was measured in supercritical CO₂, and one is our slope through two measured rates. No barrier of a metal precursor, or on a nitride, was checked. As a rough test of energies, one molecule's ligand exchanges in r²SCAN+rVV10 released this share of a whole cycle's measured heat, which includes the film's condensation: 72% for Al₂O₃. These checks, and any counts of repeated searches, are from calculations in our DFT code, another code. On our DFT code's structures for 81 cases, VASP's barriers and energies differed from that code's by a mean 0.016 eV in r²SCAN+rVV10 (1.4% of their mean size), by 0.009 eV or less in HSE06-D3(BJ) and RPBE (under 1%), and by 0.031 eV in rev-vdW-DF2 (3%). In the 38 quickest of 64 cases that were repeated whole, r²SCAN+rVV10's values differed by a median 0.013 eV (1%). But three of those searches ended with another path or site, and had values up to fourfold, or 1.5 eV, apart. RPBE has no dispersion term, so can put a state that dispersion binds, as it does a large adsorbed molecule, far too high. The methods' agreement is therefore also counted without it. A value “on a cluster” is a hybrid's on the slab, corrected to the named method on a cluster that is cut from it, and so isn't independent of that hybrid's."], "members": [{"member": "1", "note": "In its adsorbed state a bond of the surface's own has already changed.", "r²SCAN+rVV10": -1.08, "HSE06-D3(BJ)": -1.03, "rev-vdW-DF2": -0.97, "RPBE": -0.64, "ωB97M-V on a cluster": -1.02}, {"member": "2", "note": "Its own record lists a doubt.", "r²SCAN+rVV10": -0.88, "HSE06-D3(BJ)": -0.81, "rev-vdW-DF2": -0.79, "RPBE": -0.34, "ωB97M-V on a cluster": -0.81}], "agreement": {"margin": 0.03, "all methods but RPBE and ωB97M-V on a cluster": {"on_each_member's_sign": {"agree": 2, "disagree": 0}, "on_each_pair's_order": {"agree": 1, "disagree": 0}}, "all methods": {"on_each_member's_sign": {"agree": 2, "disagree": 0}, "on_each_pair's_order": {"agree": 1, "disagree": 0}}, "HSE06-D3(BJ) against r²SCAN+rVV10": {"on_each_member's_sign": {"agree": 2, "disagree": 0}, "on_each_pair's_order": {"agree": 1, "disagree": 0}, "mean_difference": 0.06, "mean_absolute_difference_as_percent_of_the_mean_size": 6.1, "mean_absolute_difference_in_changes_between_members_as_percent_of_their_mean_size": 10.0}, "rev-vdW-DF2 against r²SCAN+rVV10": {"on_each_member's_sign": {"agree": 2, "disagree": 0}, "on_each_pair's_order": {"agree": 1, "disagree": 0}, "mean_difference": 0.1, "mean_absolute_difference_as_percent_of_the_mean_size": 10.2, "mean_absolute_difference_in_changes_between_members_as_percent_of_their_mean_size": 10.0}, "RPBE against r²SCAN+rVV10": {"on_each_member's_sign": {"agree": 2, "disagree": 0}, "on_each_pair's_order": {"agree": 1, "disagree": 0}, "mean_difference": 0.49, "mean_absolute_difference_as_percent_of_the_mean_size": 50.0, "mean_absolute_difference_in_changes_between_members_as_percent_of_their_mean_size": 50.0}, "ωB97M-V on a cluster against r²SCAN+rVV10": {"on_each_member's_sign": {"agree": 2, "disagree": 0}, "on_each_pair's_order": {"agree": 1, "disagree": 0}, "mean_difference": 0.065, "mean_absolute_difference_as_percent_of_the_mean_size": 6.6, "mean_absolute_difference_in_changes_between_members_as_percent_of_their_mean_size": 5.0}}}, {"quantity": "the reaction energy, in eV", "methods_and_checks": ["Plane-wave PAW DFT on slabs in VASP 6.6.1, with no zero-point terms. A learned potential proposed the structures, r²SCAN+rVV10 converged them, and any other method is a single point on those. This sort of step missed our check against measurements. Against 4 measured apparent activation energies, of silanes with silica's OH and of water with Al–CH₃, with zero-point terms added, r²SCAN+rVV10 was off by 0.27 eV on average (31% of their mean size), and too low in 2. On the same structures the error was 0.26 eV (30%) in HSE06-D3(BJ), 0.28 eV (33%) in rev-vdW-DF2, 0.48 eV (56%) in RPBE. Of 5 differences over 0.3 eV between those cases, r²SCAN+rVV10 had the right sign in 3, and was off by 0.45 eV (55%) on average. One reference was measured in supercritical CO₂, and one is our slope through two measured rates. No barrier of a metal precursor, or on a nitride, was checked. As a rough test of energies, one molecule's ligand exchanges in r²SCAN+rVV10 released this share of a whole cycle's measured heat, which includes the film's condensation: 72% for Al₂O₃. These checks, and any counts of repeated searches, are from calculations in our DFT code, another code. On our DFT code's structures for 81 cases, VASP's barriers and energies differed from that code's by a mean 0.016 eV in r²SCAN+rVV10 (1.4% of their mean size), by 0.009 eV or less in HSE06-D3(BJ) and RPBE (under 1%), and by 0.031 eV in rev-vdW-DF2 (3%). In the 38 quickest of 64 cases that were repeated whole, r²SCAN+rVV10's values differed by a median 0.013 eV (1%). But three of those searches ended with another path or site, and had values up to fourfold, or 1.5 eV, apart. RPBE has no dispersion term, so can put a state that dispersion binds, as it does a large adsorbed molecule, far too high. The methods' agreement is therefore also counted without it. A value “on a cluster” is a hybrid's on the slab, corrected to the named method on a cluster that is cut from it, and so isn't independent of that hybrid's."], "members": [{"member": "1", "r²SCAN+rVV10": -0.17, "HSE06-D3(BJ)": -0.1, "rev-vdW-DF2": -0.16, "RPBE": -0.15}, {"member": "2", "note": "Its own record lists a doubt.", "r²SCAN+rVV10": 0.12, "HSE06-D3(BJ)": 0.17, "rev-vdW-DF2": 0.12, "RPBE": 0.12}], "agreement": {"margin": 0.03, "all methods but RPBE": {"on_each_member's_sign": {"agree": 2, "disagree": 0}, "on_each_pair's_order": {"agree": 1, "disagree": 0}}, "all methods": {"on_each_member's_sign": {"agree": 2, "disagree": 0}, "on_each_pair's_order": {"agree": 1, "disagree": 0}}, "HSE06-D3(BJ) against r²SCAN+rVV10": {"on_each_member's_sign": {"agree": 2, "disagree": 0}, "on_each_pair's_order": {"agree": 1, "disagree": 0}, "mean_difference": 0.06, "mean_absolute_difference_as_percent_of_the_mean_size": 41.4, "mean_absolute_difference_in_changes_between_members_as_percent_of_their_mean_size": 6.9}, "rev-vdW-DF2 against r²SCAN+rVV10": {"on_each_member's_sign": {"agree": 2, "disagree": 0}, "on_each_pair's_order": {"agree": 1, "disagree": 0}, "mean_difference": 0.005, "mean_absolute_difference_as_percent_of_the_mean_size": 3.4, "mean_absolute_difference_in_changes_between_members_as_percent_of_their_mean_size": 3.4}, "RPBE against r²SCAN+rVV10": {"on_each_member's_sign": {"agree": 2, "disagree": 0}, "on_each_pair's_order": {"agree": 1, "disagree": 0}, "mean_difference": 0.01, "mean_absolute_difference_as_percent_of_the_mean_size": 6.9, "mean_absolute_difference_in_changes_between_members_as_percent_of_their_mean_size": 6.9}}}]}